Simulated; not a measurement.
{"formula": "BaTe2", "space_group": "Pnma", "property": "band gap under pressure", "method": {"name": "r²SCAN+rVV10, from cells of slightly less and more volume with the shape and atoms relaxed, at 0 K", "program": "dft", "known_error": "In our tests of r²SCAN on nine mostly stiff crystals without moments, the gap's dE/d ln V was on average 1.0 eV from the measured one and its dE/dP 7 meV per GPa, though a soft crystal's error per GPa can be many times that."}, "notes": ["The slopes leave out spin–orbit coupling, which can change them.", "The remaining notes are on the crystal's structure and ground state.", "Without spin–orbit coupling, a narrow gap in r²SCAN+rVV10 of a compound of Sb, Te, Hg or Tl can be too wide as well as too narrow.", "With spin–orbit coupling a gap in r²SCAN+rVV10 is usually too narrow, so it needn't be nearer the real one than the gap without."], "caution": "Some of these results are doubtful; see the notes after them.", "structure": {"cell": {"a": 8.28, "b": 4.543, "c": 11.625}, "sites": [["Ba", "4c", 0.1851, 0.25, 0.1484], ["Te", "4c", 0.1018, 0.25, 0.455], ["Te", "4c", 0.1359, 0.25, 0.8416]], "relaxed_in": "r²SCAN+rVV10", "starting_structure": "a calculated one from the Alexandria database"}, "values": {"gap_slope_with_pressure_meV_per_GPa": 8.1, "gap_slope_with_log_volume_eV": -0.3, "least_direct_gap_slope_with_log_volume_eV": -0.6, "hydrostatic_bulk_modulus_GPa": 36.9}, "ground_state": {"method": "r²SCAN+rVV10", "program": "dft", "energy_above_hull_meV_per_atom": 6, "band_gap_eV": 0.7, "band_gap_with_spin_orbit_eV": 0.58, "magnetic_order": "none"}, "notes_on_the_results": {"notes": ["With 2% less and more volume (steps of 0.02 in ln V), and the shape and atoms relaxed, the pressure changes by +0.77 and −0.71 GPa, which is a bulk modulus of 36.9 GPa. Each 1% of volume changes a by 0.33%, b by 0.29% and c by 0.38%.", "The r²SCAN+rVV10 gap changes by +5 meV when squeezed and by −7 meV when stretched, so dE/d ln V is −0.30 eV and dE/dP is 8.1 meV per GPa.", "The least direct gap changes by +11 meV when squeezed and by −13 meV when stretched, so its dE/d ln V is −0.60 eV and its dE/dP is 16.3 meV per GPa.", "A slope of under 1 eV in the volume is within the method's error, so even its sign is unsure.", "The remaining notes are on the crystal's structure and ground state.", "The crystal lies 6 meV per atom above another structure of this formula, one from the Materials Project in space group I4/mcm."]}, "run_times": {"this_property": ["r²SCAN+rVV10 relaxation in a fixed cell, 6 runs (12 atoms, 96 k-points): from 13 s (3 steps) to 24 s (5 steps) on 16 vCPUs (AMD EPYC), summing to 1.9 min.", "r²SCAN+rVV10 single point with band energies, 3 runs (12 atoms, 60 k-points): from 9 s (bands at 28 k-points) to 12 s (bands at 32 k-points) on 16 vCPUs (AMD EPYC), summing to 32 s.", "Together these used 38 vCPU-minutes."]}}